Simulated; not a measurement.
{"formula": "AgAsP2Se6", "space_group": "R-3", "property": "refractive index and optical absorption", "method": {"name": "r²SCAN+rVV10 by independent particles, moved to HSE06's gap, without excitons, local fields, phonons or spin–orbit coupling", "program": "dft", "known_error": "In our tests on 54 crystals with direct gaps over 1.2 eV, it missed the refractive index measured below the gap by 3% on average, while Abbe numbers were about a quarter too high, and absorption near the edge was often only half the measured."}, "notes": ["Local fields would lower the index and the absorption most for light polarised perpendicular to its layers. In our tests on four layered semiconductors, that index less the one within the layers was 0.2 to 0.6 too high, so a large birefringence may be half the real one, and a small one many times too small or of the wrong sign.", "The onsets share the error of HSE06's gap. In our tests on 80 compounds of Cu or Ag, HSE06 missed the measured gap by 0.35 eV on average, and was usually too narrow.", "The remaining notes are on the crystal's structure and ground state.", "r²SCAN+rVV10 puts Cu's and Ag's filled d levels too high, so such a compound's gap is typically 0.6 to 1.1 eV too narrow, and can close."], "caution": "Some of these results are doubtful; see the notes after them.", "values": {"refractive_index_at_long_wavelengths": 3.26, "electronic_permittivity": 10.6, "refractive_index_at_589_nm": 4.3, "refractive_index_at_589_nm_by_polarisation": {"across c": 4.61, "along c": 3.62}, "birefringence_at_long_wavelengths": 0.499, "birefringence_at_589_nm": 0.991, "abbe_number": null, "onset_of_direct_absorption_at_1_per_μm_eV": 1.94, "onset_above_band_gap_eV": 0.08, "onset_of_direct_absorption_at_10_per_μm_eV": 2.18, "direct_absorption_at_589_nm_per_μm": 5.1, "efficiency_of_an_ideal_solar_cell_0.5_μm_thick_by_direct_absorption_percent": 22.9}, "structure": {"cell": {"a": 6.45, "c": 40.553}, "sites": [["Ag", "6c", 0, 0, 0.0857], ["As", "6c", 0, 0, 0.4168], ["P", "6c", 0, 0, 0.2222], ["P", "6c", 0, 0, 0.2773], ["Se", "18f", 0.0029, 0.3559, 0.1271], ["Se", "18f", -0.0009, 0.6547, 0.0409]], "relaxed_in": "r²SCAN+rVV10", "starting_structure": "a guess, made by putting other elements into another crystal's structure, and relaxing or resizing it with learned potentials"}, "ground_state": {"method": "r²SCAN+rVV10", "program": "dft", "energy_above_hull_meV_per_atom": 0, "magnetic_order": "none"}, "notes_on_the_results": {"notes": ["Every transition is moved up by 0.39 eV, which makes the least direct gap 1.92 eV, as in HSE06. The band gap in HSE06 is 1.86 eV, and without phonons nothing is absorbed between the two.", "The transition across r²SCAN+rVV10's least direct gap, at Γ, is weak: its Kane energy 2|p|²/m is 0.85 eV, as a mean over polarisations (0.00 across c and 2.6 along c). The first transition at that point whose mean Kane energy is 1 eV or more lies 0.28 eV higher.", "The polarisations' onsets lie close together: their spread, from where one reaches 1 per μm to where all do, is 0.01 eV.", "Up to 9 eV, the mean ε₂, smoothed by 0.1 eV, has a peak of 17 at 2.8 eV.", "Light of 589 nm lies above the direct gap, so the index there is the real part of a complex one, which we haven't tested and which can change fast with the wavelength. The mean index rises by 0.7488 from 656 to 486 nm, for an Abbe number of 4.4, which doesn't count, since the crystal absorbs at or near those wavelengths.", "Sunlight (AM1.5G) offers 17.9 mA/cm² above the band gap of 1.86 eV, of which a film 500 nm thick on a mirror, with no reflection at its front, absorbs 15.9 by direct transitions. With only the radiative loss of a perfect absorber with that gap, a film's efficiency would be 22.9%.", "Spin–orbit coupling, which is left out, narrows the band gap by 0.06 eV, and may move the onsets by as much."]}, "run_times": {"this_property": ["HSE06 single point with band energies (20 atoms, 49 k-points, bands at 6 k-points): 48 s on 32 vCPUs (AMD EPYC).", "r²SCAN+rVV10 single point with independent-particle optics, 2 runs (20 atoms, 49 k-points): 21 s (1 k-point for the optics, 35 empty bands) and 7.4 min (90 empty bands, k·p interpolation between the k-points) on 16 vCPUs (AMD EPYC).", "Together these used 2.5 vCPU-hours."]}}